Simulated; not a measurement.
{"formula": "Ti5Ge3", "space_group": "P6_3/mcm", "property": "electric field gradients and quadrupole couplings", "method": {"name": "r²SCAN", "program": "dft", "known_error": "In our tests on 74 crystals, 83 quadrupole couplings of various elements lay typically 10% from the measured ones, and within 25% four times in five, though small ones can be far off."}, "notes": ["The gradients are for atoms at rest. Vzz is the tensor's principal value of largest size. A coupling is the size of eQVzz/h, for the isotope's tabulated quadrupole moment Q (Stone, IAEA, INDC(NDS)-0833, 2021). A site's number counts its element's sites in the structure's order."], "caution": "Some of these results are doubtful; see the notes after them.", "values": {"sites": {"Ti1": {"Vzz_1e21_V_per_m2": -1.27, "asymmetry": 0.0, "Vzz_axis": "along c (towards a neighbouring Ti)", "isotope": "49Ti", "quadrupole_coupling_size_MHz": 7.6, "highest_NQR_line_MHz": 1.63}, "Ti2": {"Vzz_1e21_V_per_m2": -3.77, "asymmetry": 0.13, "Vzz_axis": "at right angles to c (towards a neighbouring Ge)", "isotope": "49Ti", "quadrupole_coupling_size_MHz": 22.5, "highest_NQR_line_MHz": 4.81}, "Ge": {"Vzz_1e21_V_per_m2": 7.75, "asymmetry": 0.69, "isotope": "73Ge", "quadrupole_coupling_size_MHz": 36.7, "highest_NQR_line_MHz": 5.88}}}, "structure": {"cell": {"a": 7.549, "c": 5.194}, "sites": [["Ti", "4d", "1/3", "2/3", 0], ["Ti", "6g", 0.251, 0, 0.25], ["Ge", "6g", 0.6108, 0, 0.25]], "relaxed_in": "r²SCAN", "starting_structure": "a measured one from the Crystallography Open Database"}, "ground_state": {"method": "r²SCAN", "program": "dft", "energy_above_hull_meV_per_atom": 0, "magnetic_order": "none"}, "notes_on_the_results": {"notes": ["At Ti1, a coarser mesh of k-points changes the gradient by 5%.", "At Ge, a coarser mesh of k-points may change the gradient by up to a quarter, or by 0.04 × 10²¹ V/m² where it is small."]}, "run_times": {"this_property": ["r²SCAN single point with electric field gradients (16 atoms, 972 k-points): 15 s on 16 vCPUs (AMD EPYC).", "r²SCAN single point with electric field gradients (16 atoms, 490 k-points): 20 s on 4 vCPUs (AMD EPYC).", "Together these used 5.3 vCPU-minutes."]}}